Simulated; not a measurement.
{"property": "capture of carriers at a defect's level", "host": "zinc-blende GaAs", "formula": "GaAs", "space_group": "F-43m", "defect": "Cl on a site of As", "symbol": "Cl_As", "level": "(+1/0)", "series": ["Capture at the levels of Cl_As in zinc-blende GaAs", "Capture at the (+1/0) level of Cl_As in zinc-blende GaAs, alone and with a neighbouring defect", "Capture at the (+1/0) level of defects on a site of As in zinc-blende GaAs", "Capture at the (+1/0) level of Cl on an anion's site, in several hosts"], "method": "Every value is calculated by DFT, and not measured, in our plane-wave PAW DFT code. Each is under its method's name: the screened hybrid HSE06; DD-r²SCAN, which is r²SCAN with a share of 1/ε∞ = 0.086 of unscreened exact exchange; the middle-range hybrid HISS; or plain r²SCAN, whose gap is too narrow. The cell has 216 sites, on r²SCAN's lattice, with one mean-value k-point and smooth cutoffs centred on 390 eV (HSE06 and HISS) and 360 eV (DD-r²SCAN and r²SCAN). The defect's runs and the band edges take large frozen cores for As. Each charge's start came from a search of many sites, shapes and spins in r²SCAN and HSE06. HSE06 relaxed those starts. To find two states that a downhill path joins, one charge's structure is then given the other charge and relaxed. Each method relaxed both states at those spins, and followed each along the line through the minima, with closed shells kept unpolarised. Lower electronic states were searched for at both minima's structures, and not at the other points. The points take a looser SCF tolerance than the default, which moved a test's energy by under 0.2 meV. Where the carrier leaves its orbital on the defect, the difference of the two curves is extended as a straight line. Levels have Kumagai and Oba's correction (Phys. Rev. B 89, 195205), and count from that method's own band edges. The ions beyond the cell are added, as a second vibration that a point charge displaces, to the relaxation energies, Huang–Rhys factors, light, barriers and cross-sections. Cross-sections follow Alkauskas, Yan and Van de Walle (Phys. Rev. B 90, 075202), on each method's anharmonic curves. All take HSE06's electron–phonon coupling with the bands within 26 meV of the edge, uncorrected for the cell's charge, and a point charge's Sommerfeld factor at HSE06's harmonic mean mass. That analysis is by our own code. There is no spin–orbit coupling, dispersion term, vibrational entropy or narrowing of the gap by vibrations.", "lab_check": {"result": "This kind missed most of the marks that were set before it was compared with measurements. Only its levels passed. The figures are HSE06's, mostly for Si, Ge and GaN, and no gate oxide or silicon nitride was checked.", "levels": "Passed in HSE06 and DD-r²SCAN, and missed in the other two. 55 of 57 were found, and missed by 0.13 eV on average (10% of the gap), and by up to 0.67. DD-r²SCAN's missed by 0.13, HISS's by 0.18 and r²SCAN's by 0.28. Differences within a host missed by 0.14 eV, which is 90% of their mean size, though those over 0.2 eV had the right sign in 93% of pairs. The only three in oxides (Ga₂O₃ and ZnO) were all about 0.4 eV too shallow (34 to 71% of their depth). HSE06's gaps of GaN and AlN are 8% too narrow, and the other hybrids' 5 to 16% too wide. Oxides' gaps may be further off.", "relaxation_energies": "Missed. 20 were too large by 0.17 eV on average (53% of the measured mean), as an offset and not a factor, and the other hybrids' were larger still. In GaN about 0.07 eV of that comes from how the measured ones are defined. Changes within a host were good to 28%, and those over 0.1 eV had the right sign in 96% of pairs. Ten phonon energies were 37% too low, largely as they leave out the ions beyond the cell.", "light": "Missed. All 16 energies were too low, by 0.45 eV on average (17%; DD-r²SCAN's missed by 12% and HISS's by 11%) and by up to 1.3 in ZnO, though changes over 0.2 eV within a host all had the right sign. Ten widths in GaN were within 11% on average, but their order was unreliable.", "cross_sections": "Missed badly. 30 of 44 got a value. The 16 that release under three times their relaxation energy were off by a median factor of 10, and by up to 10⁵. The other 14 were off by a median factor of about 6,000, and by up to 10¹⁰ or more, nearly all too low, as were all 7 at attractive centres.", "barriers": "Missed. The cross-sections' own had a value for only 11, which missed by 0.02 eV on average, or as much as their size. Of the 16 classical barriers on the curves, 8 were under 0.1 eV, and the rest were 0.12 to 2.3 eV. So a high barrier or a small cross-section here doesn't show that the real capture is slow."}, "known_error": "A random sample, of 69 levels of 25 defects, was repeated in HSE06 in a cell about twice as large, at one k-point. In gaps over 2 eV the levels moved by 0.3% of the gap on average, the relaxation energies by 1.5% of their mean and the barriers by 5% of theirs. In narrower gaps those were 1.3%, 7% and 27%, the last mostly in a few cases. Cross-sections typically moved under twofold, but at worst by over 10⁵ (in Ge). By the later, fuller set of those repeats, about one in nine distances between the minima, and one in seven Huang–Rhys factors, moved by 10% or more. Searching 26 crossings in all coordinates changed their barriers by about 20% of their mean, and lowered 5 by over 0.1 eV. In a small cell, VASP's HSE06 repeated 172 sums of the two relaxation energies to 0.3% of their mean in the wider gaps, and to 0.5% in the narrower. In one more it ended in another electronic state, and was 55% higher. A barrier that rests on an extended curve is rough. Searching 47 defects again, with three times the random moves, found a state that was over 0.1 eV lower at 5 of their 154 stable charges (3%), all in oxides.", "definitions": "Q is the mass-weighted distance along the straight line from the higher charge's minimum (x = 0) to the lower's (x = 1). A charge's relaxation energy is its energy at the other's structure above its own minimum. Its phonon energy is from the cell's curvature along Q about that minimum, and its Huang–Rhys factor counts the phonons in its relaxation. A barrier on the curves is the least classical energy at which the two states meet, with the carrier at its band's edge. Tunnelling or a crossing off the line can make a real activation energy far lower, and a repulsive centre's field adds to it. Marcus's is (released − λ)²/4λ, for the mean relaxation energy λ, where the two are within twofold. A capture is inverted if it releases more than the final charge's relaxation energy. Light's energies are vertical ones, between the level and that band's edge. They're given where they lie in the gap and both charges keep the carrier on the defect, and don't show that it glows. A width is at half height, for a Gaussian. It takes one vibration along the line for all those in the cell, and so is narrower than they would give wherever soft and stiff ones both take part. A cross-section is for direct capture by many phonons alone, into one final structure, and is the coefficient over √(3kT/m), with the density-of-states mass. It leaves out capture through excited or hydrogen-like states, other vibrations, Auger capture and light, so a real one can be far larger. The carrier is taken to be in its band, though many oxides trap holes by themselves. A host's atom between the sites, with an empty site beside it, has sometimes just swung aside by about 1 Å, with its bonds whole. A small v is a vacancy.", "notes_with_values_in_HSE06_unless_they_name_another_method": ["Some of these results are doubtful; see the notes after them."], "band_gap_eV": {"HSE06": 1.35, "DD-r²SCAN": 1.35, "HISS": 1.72, "r²SCAN": 0.96}, "level_above_valence_band_eV": {"HSE06": 0.9, "DD-r²SCAN": 0.97, "HISS": 1.23, "r²SCAN": 0.73}, "distance_between_the_minima_u½Å": {"HSE06": 13.5, "DD-r²SCAN": 13.49, "HISS": 13.38, "r²SCAN": 13.5}, "longest_move_of_an_atom_Å": {"HSE06": 0.92, "DD-r²SCAN": 0.92, "HISS": 0.92, "r²SCAN": 0.92}, "part_of_each_relaxation_energy_from_ions_beyond_the_cell_eV": 0.01, "states": [{"charge": 1, "net_spin_μB": 1, "structure_in_HSE06": "One Cl lies 0.56 Å from a 4-fold site of As, with 4 Ga at 2.57 to 3.05 Å.", "relaxation_is_a_rough_one_from_an_extended_curve_in": "HSE06, DD-r²SCAN, HISS and r²SCAN", "relaxation_energy_eV": {"HSE06": 1.14, "DD-r²SCAN": 1.17, "HISS": 1.42, "r²SCAN": 1.11}, "phonon_energy_meV": {"HSE06": 11, "DD-r²SCAN": 11, "HISS": 12, "r²SCAN": 11}, "Huang_Rhys_factor": {"HSE06": 100.0, "DD-r²SCAN": 100.0, "HISS": 120.0, "r²SCAN": 100.0}}, {"charge": 0, "net_spin_μB": 0, "structure_in_HSE06": "One Cl lies 0.98 Å from a 4-fold site of As, with 4 Ga at 2.41 to 2.99 Å. Of the host's other atoms, these have drawn together: Ga–Ga from 4.01 to 2.70 Å.", "relaxation_is_a_rough_one_from_an_extended_curve_in": "DD-r²SCAN and r²SCAN", "relaxation_energy_eV": {"HSE06": 0.71, "DD-r²SCAN": 0.67, "HISS": 0.68, "r²SCAN": 0.66}, "phonon_energy_meV": {"HSE06": 16, "DD-r²SCAN": 16, "HISS": 17, "r²SCAN": 16}, "Huang_Rhys_factor": {"HSE06": 43.0, "DD-r²SCAN": 41.0, "HISS": 41.0, "r²SCAN": 41.0}}], "electron_capture": {"reaction": "Cl_As(+1) + e⁻ → Cl_As(0)", "centre": "attractive", "energy_released_eV": {"HSE06": 0.45, "DD-r²SCAN": 0.38, "HISS": 0.49, "r²SCAN": 0.23}, "barrier_on_the_curves_eV": {"HSE06": 0.2, "DD-r²SCAN": 0.23, "HISS": 0.16, "r²SCAN": 0.31}, "Marcus's_barrier_eV": {"HSE06": 0.06, "DD-r²SCAN": 0.08, "r²SCAN": 0.12}, "no_cross_section": "No usable electron–phonon coupling was obtained."}, "hole_capture": {"reaction": "Cl_As(0) + h⁺ → Cl_As(+1)", "centre": "neutral", "energy_released_eV": {"HSE06": 0.9, "DD-r²SCAN": 0.97, "HISS": 1.23, "r²SCAN": 0.73}, "barrier_rests_on_an_extended_curve_in": "HSE06, DD-r²SCAN, HISS and r²SCAN", "barrier_on_the_curves_eV": {"HSE06": 0.04, "DD-r²SCAN": 0.03, "HISS": 0.02, "r²SCAN": 0.09}, "Marcus's_barrier_eV": {"HSE06": 0.0, "DD-r²SCAN": 0.0, "r²SCAN": 0.01}, "no_cross_section": "No usable electron–phonon coupling was obtained."}, "agreement_between_methods": {"the_level_lies": {"in the gap's upper half": "HSE06, DD-r²SCAN, HISS and r²SCAN"}, "the_lower_barrier_on_the_curves_is": {"the hole's": "HSE06, DD-r²SCAN, HISS and r²SCAN"}, "the_electron's_capture_is": {"not inverted": "HSE06, DD-r²SCAN, HISS and r²SCAN"}, "the_hole's_capture_is": {"not inverted": "HSE06, DD-r²SCAN, HISS and r²SCAN"}, "range_of_λ_among_the_hybrids_as_percent_of_its_mean": 13}, "atoms_in_HSE06": {"orbital_that_takes_the_carrier": "By Löwdin's projections at x = 0.5 and one k-point, which can make like atoms differ, it has 29% on Ga4 (mostly p), 16% on Ga3 (mostly p) and 7% on Cl1 (mostly p), and 13% on the half of the atoms that is furthest from the defect.", "bonds_and_near_distances_that_change_most_Å_from_+1_to_0": ["Ga3–Ga4 4.294 → 2.700", "Ga3–Cl1 2.589 → 2.982", "Ga3–As1 2.411 → 2.787", "Ga4–As3 2.455 → 2.780", "Ga2–Cl1 2.588 → 2.406", "Ga1–Cl1 2.574 → 2.406"], "columns": "atom | place at x = 0, in Å from the defect's middle | move to x = 1, in Å | moments at x = 0 and 1, in μB | Bader charges likewise", "nearest_atoms": ["Cl1 | 0.00 0.00 0.00 | 0.66 -0.31 -0.33 | 0.08 0.00 | -0.70 -0.72", "Ga1 | 1.27 -1.85 1.27 | 0.17 -0.08 0.02 | 0.01 0.00 | 0.89 0.91", "Ga2 | 1.27 1.28 -1.86 | 0.17 0.02 -0.07 | 0.01 0.00 | 0.88 0.91", "Ga3 | -1.86 1.28 1.27 | -0.14 -0.64 -0.64 | 0.01 0.00 | 0.88 0.64", "Ga4 | -1.76 -1.76 -1.76 | -0.24 0.49 0.48 | 0.38 0.00 | 0.62 0.64", "As1 | -0.29 2.57 2.56 | -0.17 -0.29 -0.30 | 0.00 0.00 | -0.80 -0.76", "As2 | -3.16 -0.35 2.50 | -0.07 -0.01 0.01 | 0.00 0.00 | -0.81 -0.82", "As3 | -0.35 -3.17 -3.19 | -0.11 0.27 0.27 | 0.07 0.00 | -0.81 -0.76", "As4 | -3.19 -3.17 -0.35 | -0.04 0.02 0.07 | 0.07 0.00 | -0.81 -0.82", "As5 | -3.18 -0.34 -3.18 | -0.04 0.07 0.01 | 0.07 0.00 | -0.81 -0.82"]}, "curves_in_HSE06": {"columns": "x | Q in u½Å | the cell's energy in eV above its own minimum, of Cl_As(+1) | of Cl_As(0). Brackets mark a point that the curve leaves out, as one charge's electrons are changing their state there or before it, and a dash one that wasn't obtained.", "points": ["-0.86 | -11.58 | 2.610 | (3.310)", "-0.65 | -8.74 | 1.416 | (2.139)", "-0.44 | -5.97 | 0.622 | (1.358)", "-0.24 | -3.31 | 0.178 | (0.912)", "0.00 | 0.00 | 0.000 | 0.693", "0.12 | 1.69 | 0.038 | 0.672", "0.25 | 3.37 | 0.137 | 0.664", "0.38 | 5.06 | 0.265 | 0.625", "0.50 | 6.75 | 0.395 | 0.530", "0.62 | 8.44 | 0.528 | 0.385", "0.75 | 10.12 | 0.685 | 0.215", "0.88 | 11.81 | 0.874 | 0.067", "1.00 | 13.50 | (1.029) | 0.000", "1.19 | 16.08 | (1.335) | 0.268", "1.27 | 17.19 | (1.709) | 0.642", "1.38 | 18.56 | (2.535) | 1.467", "1.46 | 19.75 | (3.753) | 2.685"]}, "host_crystal": {"primitive_cell_Å": ["2.8340 -2.8341 0.0000", "-2.8340 0.0000 -2.8340", "2.8340 2.8341 0.0000"], "supercell_matrix": [[3, 6, 3], [3, 0, 3], [3, 0, -3]], "nearest_image_Å": 17, "means_over_directions_in_r²SCAN": {"optical_permittivity": 11.67, "static_permittivity": 13.6, "mean_longitudinal_optical_phonon_meV": 36}, "masses_of_one_band_and_valley_in_HSE06": {"electron": {"density_of_states": 0.061, "harmonic_mean": 0.061}, "hole": {"density_of_states": 0.58, "harmonic_mean": 0.13}}}, "notes_on_the_results": {"notes_with_values_in_HSE06_unless_they_name_another_method": ["Cl_As(+1) is never the lowest charge (a negative U), by at least 0.19 eV: +2 and 0 are equal at 1.09 eV from the valence band's edge.", "In HSE06, DD-r²SCAN, HISS and r²SCAN an atom moves by over 0.6 Å, so one straight vibration describes the change only roughly.", "In r²SCAN the carrier changes its orbital on the defect between the minima. The curves keep to one orbital, so barriers beyond that change are less sure.", "In this host bonds that should be equal can come out slightly unequal. "]}, "run_times": ["HSE06 relaxation and search for lower electronic states in our DFT code, 3 runs (216 atoms): 32 to 55 s each on one H100.", "HSE06 in our DFT code: both charges' relaxations, the points of both curves, and the searches for lower electronic states (216 atoms): 439 s on one H100.", "HSE06 relaxation of the perfect supercell, and band edges in the primitive cell, in our DFT code (216 atoms): 14 s on one H200.", "HSE06 electron–phonon couplings with the band edges in our DFT code (216 atoms): 207 s on one H100.", "DD-r²SCAN in our DFT code: both charges' relaxations, the points of both curves, and the searches for lower electronic states (216 atoms): 412 s on one H100.", "DD-r²SCAN relaxation of the perfect supercell, and band edges in the primitive cell, in our DFT code (216 atoms): 17 s on one H100.", "HISS in our DFT code: both charges' relaxations, the points of both curves, and the searches for lower electronic states (216 atoms): 494 s on one H100.", "HISS relaxation of the perfect supercell, and band edges in the primitive cell, in our DFT code (216 atoms): 31 s on one H200.", "r²SCAN in our DFT code: both charges' relaxations, the points of both curves, and the searches for lower electronic states (216 atoms): 3,706 s on 32 vCPUs (AMD EPYC 9755).", "r²SCAN relaxation of the perfect supercell, and band edges in the primitive cell, in our DFT code (216 atoms): 34 s on 32 vCPUs (AMD EPYC)."]}